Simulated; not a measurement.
{"formula": "V5Rh4Pt", "space_group": "P4/mmm", "property": "relaxed structure and formation energy", "method": {"name": "r²SCAN", "program": "dft", "known_error": "On magnetic metals in our tests, it missed measured formation enthalpies by 0.08 eV per atom and volumes by 2% on average. Its competing phases and elements may have used any of our builds. Put on one zero, their energies agreed within 0.13 meV per atom in nine of ten, but about one magnetic run in fifty ended in another state."}, "notes": ["A learned potential took the relaxation's first steps, and DFT finished it. No distortion of lower symmetry was looked for, except any that an order of spins or orbitals brings, so the crystal may be unstable against one.", "The values with spin–orbit coupling rest on a further run, with no atom moved and the spins started along c. All the others leave it out.", "The hull is built from a list of measured and predicted phases of these elements, in the same method. Most of those were relaxed by a learned potential and then loosely by DFT, which in a few left the potential's cell as it was.", "In our tests the cohesive energies of 22 transition metals missed by 0.4 eV per atom on average, and a compound carries its elements' errors in proportion.", "The states at the Fermi level are averaged over about 0.1 eV.", "A label such as V1 counts that element's sites, in the structure's order.", "The formation energy is relative to bcc V, fcc Rh and fcc Pt.", "Our list of phases has no other structure of this formula, so none was compared.", "r²SCAN can give a metal moments that are too large, or that the real one lacks, and can choose the wrong order."], "values": {"formation_energy_eV_per_atom": -0.446, "energy_above_hull_meV_per_atom": 43, "cohesive_energy_eV_per_atom": 5.53, "band_gap_eV": 0.0, "states_at_fermi_level_per_eV_per_atom": 0.9, "unenhanced_sommerfeld_coefficient_mJ_per_K2_per_mol_of_atoms": 2.13, "density_g_per_cm3": 10.53, "volume_Å3_per_atom": 13.58, "magnetic_order": "antiferromagnetic", "kind_of_order_is_decided_in_this_method": true, "net_moment_μB_per_formula_unit": 0.0, "formation_energy_with_spin_orbit_eV_per_atom": -0.444, "band_gap_with_spin_orbit_eV": 0.0, "states_at_fermi_level_with_spin_orbit_per_eV_per_atom": 0.91, "dimensions_of_bonding": 3, "is_polar": false, "nearest_neighbours_Å": {"V–Rh": 2.63, "Pt–Pt": 2.72}, "neighbours": {"V1": "8 Rh at 2.64 Å and 4 V at 2.72 Å [cuboctahedron]", "V2": "8 Rh (4 at 2.63 and 4 at 2.65 Å) and 4 V at 2.72 Å [cuboctahedron]", "V3": "4 Rh at 2.65 Å, 4 V at 2.72 Å and 4 Pt at 2.73 Å [cuboctahedron]", "Rh1": "8 V (4 at 2.64 and 4 at 2.65 Å) and 4 Rh at 2.72 Å [cuboctahedron]", "Rh2": "8 V (4 at 2.63 and 4 at 2.65 Å) and 4 Rh at 2.72 Å [cuboctahedron]", "Pt": "4 Pt at 2.72 Å and 8 V at 2.73 Å [cuboctahedron]"}, "shortest_distances_of_other_pairs_Å": {"Rh–Pt": 3.77}, "lowest_mixture_of_other_formulas": [{"formula": "VRh", "space_group": "Cmmm", "share_of_atoms": 0.8, "formation_energy_eV_per_atom": -0.442, "structure_is_from": "the Materials Project"}, {"formula": "VPt", "space_group": "Pmma", "share_of_atoms": 0.2, "formation_energy_eV_per_atom": -0.678, "structure_is_from": "the Materials Project"}], "energy_above_that_mixture_meV_per_atom": 43}, "structure": {"cell": {"a": 2.717, "c": 18.392}, "sites": [["V", "1a", 0, 0, 0], ["V", "2g", 0, 0, 0.1973], ["V", "2g", 0, 0, 0.3946], ["Rh", "2h", 0.5, 0.5, 0.0984], ["Rh", "2h", 0.5, 0.5, 0.2951], ["Pt", "1d", 0.5, 0.5, 0.5]], "relaxed_in": "r²SCAN", "before_relaxation": {"source": "a calculated one from the Alexandria database", "space_group": "P4/mmm", "cell": {"a": 2.736, "c": 18.495}, "sites": [["V", "1a", 0, 0, 0], ["V", "2g", 0, 0, 0.1978], ["V", "2g", 0, 0, 0.3952], ["Rh", "2h", 0.5, 0.5, 0.0986], ["Rh", "2h", 0.5, 0.5, 0.297], ["Pt", "1d", 0.5, 0.5, 0.5]]}}, "run_times": {"relaxation_and_ground_state": ["The learned potential PET-OMat, first guess at the structure, which DFT may not use (10 atoms): 10 s on 4 vCPUs (AMD EPYC).", "r²SCAN single point, 10 runs (10 atoms): from 13 s (400 k-points, light settings) to 76 s (400 k-points, spin-polarised, light settings) on 4 vCPUs (AMD EPYC), summing to 5.2 min.", "r²SCAN single point, 6 runs (20 atoms, spin-polarised): from 17 s to 2.0 min (both of those: 200 k-points, light settings) on 16 vCPUs, summing to 4.2 min.", "r²SCAN relaxation, 4 runs (spin-polarised): from 15 s (10 atoms, 288 k-points, 4 steps) to 46 s (20 atoms, 324 k-points, 4 steps) on 16 vCPUs (AMD EPYC), summing to 1.8 min.", "r²SCAN relaxation (10 atoms, 288 k-points, 5 steps): 24 s on 4 vCPUs (AMD EPYC).", "r²SCAN single point with band energies (20 atoms, 324 k-points, bands at 111 k-points, spin-polarised): 54 s on 16 vCPUs (AMD EPYC).", "r²SCAN single point with density of states (20 atoms, 98 k-points, 784-point k-mesh for the density of states, spin-polarised): 35 s on 16 vCPUs (AMD EPYC).", "r²SCAN+SOC single point with density of states (20 atoms, 98 k-points, 784-point k-mesh for the density of states): 2.2 min on 16 vCPUs (AMD EPYC).", "Together these used 2.9 vCPU-hours."]}}